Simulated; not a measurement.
{"formula": "CoNi5", "space_group": "Cmmm", "property": "orbital make-up of the electronic states", "method": {"name": "r²SCAN, with Löwdin's projections of the states", "program": "our DFT code", "known_error": "In our tests on 61 crystals, our DFT code and VASP agreed within 0.05 eV on a centre and 1 point on a share nine times in ten, but another choice of orbitals often changes a share by 10 to 60% of itself, and typically moves a centre by 0.1 eV, or by 0.3 for an early metal's d and 0.7 for a metal's p."}, "notes": ["Our DFT code projects the states on free atoms' orbitals, made orthogonal by Löwdin's method, and our own script averages over energy, so counts and shares are approximate.", "A shell's centre is the mean energy of the middle 80% of its filled states, over all its element's atoms, and its marks are the means around their 10% and 90% points. Its count includes its share of the bonds, so a formally empty shell has one too.", "Energies are from the Fermi level, and states are counted down to −12 eV. A shell may have gaps between its marks, so its centre is a mean and needn't be a level. Weight in a distant band can pull a mark far out, and the centre too.", "Densities of states are of both spins, and are converged to about 5%, except beside narrow peaks and in dips. Those at the Fermi level are averaged over about 0.1 eV, so beside a steep edge they take in its tail.", "The rest of the states lies in shells that aren't named, such as most elements' outer s, or in no orbital, as between the atoms. Most metals' empty p shells aren't projected on, so their neighbours' counts and shares take in part of that weight.", "The remaining notes are on the crystal's structure and ground state.", "r²SCAN puts the magnetic metals Cr, Fe and Co too low in energy beside many of their compounds, so one that has been made can seem unstable, most of all where that element is among its competing phases.", "r²SCAN can give a metal moments that are too large, or that the real one lacks, and can choose the wrong order."], "values": {"filled_shells": {"Co 3d": {"electrons_per_atom": 7.7, "centre_eV": -2.93, "lower_mark_eV": -5.0, "upper_mark_eV": -0.8}, "Ni 3d": {"electrons_per_atom": 8.8, "centre_eV": -2.46, "lower_mark_eV": -4.5, "upper_mark_eV": -0.9}}, "states_at_the_fermi_level_per_eV_per_atom": 0.95, "mean_states_per_eV_per_atom_in_ranges_from_the_fermi_level": {"−1.5 to 0 eV": 1.56, "−0.3 to 0 eV": 0.94, "0 to 0.3 eV": 1.25, "0 to 1.5 eV": 0.79}, "shares_at_the_fermi_level_percent": {"Ni 3d": 68, "Co 3d": 23, "the rest": 9}, "states_at_the_fermi_level_per_eV_per_atom_of_its_element": {"Co 3d": 1.29, "Ni 3d": 0.78}}, "structure": {"cell": {"a": 3.487, "b": 10.456, "c": 3.474}, "sites": [["Co", "2a", 0, 0, 0], ["Ni", "2c", 0.5, 0, 0.5], ["Ni", "4i", 0, 0.3353, 0], ["Ni", "4j", 0, 0.1668, 0.5]], "relaxed_in": "r²SCAN", "starting_structure": "a calculated one from the Alexandria database"}, "ground_state": {"method": "r²SCAN", "program": "our DFT code", "energy_above_hull_meV_per_atom": 11, "magnetic_order": "ferromagnetic"}, "notes_on_the_results": {"notes": ["Within 1.5 eV of the Fermi level the density of states, per eV and atom and averaged over about 0.1 eV, is highest (3.17) at −1.30 eV. Within 1.5 eV of the Fermi level it is lowest (0.29) at the upper end of that range."]}, "run_times": {"this_property": ["Our DFT code, r²SCAN single point with density of states (6 atoms, 1,210 k-points, 7,600-point k-mesh for the density of states, spin-polarised): 66 s on 16 vCPUs (AMD EPYC)."]}}